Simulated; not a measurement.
{"material": "amorphous Hf₅₉Al₃₅Y₆ oxide", "family": "amorphous high-κ oxides", "design": {"base": "Hf", "second": "Y", "second_percent": 6, "third": "Al", "third_percent": 35, "fourth": null, "fourth_percent": 0, "nitrogen": 0}, "nominal_atomic_percent": {"Al": 12.52, "Hf": 21.11, "O": 64.22, "Y": 2.15}, "method": "One cell of this glass, which learned potentials quenched from the melt and DFT then relaxed. One cell's values scatter about the glass's. Springs kept the hot anions from pairing. So fast a quench leaves more disorder than a real glass has, and the composition may really crystallise or unmix. VASP then calculated the cells in r²SCAN+rVV10 at one k-point, without spin. A cell counts as relaxed if no force is over 0.15 eV/Å. A learned potential proposes how the ions follow a strain or a field, and directions in which it slides are pinned. That can leave one cell's modulus a fifth too high. The moduli are Voigt's averages, an upper bound. Neighbours are counted within 1.32 times the cation's usual distance to its three nearest anions, and their means are over the cations. The mean bond length averages each kind of bond's median. The formation energy is from the elements' crystals and molecules, whose runs had their own cutoff and k-meshes, with no correction. The electrons' responses are plain r²SCAN's. The spectrum is of independent electrons on a finer mesh, with the empty bands raised by HSE06's shift. Tauc's line is fitted where α is 30,000 to 200,000 per cm, and no gap is given where it ends well below the cells' lowest transitions. The index is at 633 nm, from ε∞ in a finite field, with that spectrum's dispersion.", "check_against_measurements": {"summary": "Against measurements on dense films and bulk glasses of oxides and oxynitrides, this method's mean error, and its root-mean-square error in a change, were: density 1% low and 5% (45 cases); Young's modulus 18% low and 21% (29 cases); index 1% high and 3% (34 cases); dielectric constant κ 3% low and 37% (76 cases); Tauc gap 13% low and 23% (31 cases, and 1 with no value). Over amorphous materials of all sorts, they were 1% high and 2% for 50 bond lengths, and 1% high and 13% for 53 coordination numbers. No formation energy or thermal conductivity was compared.", "properties": {"density": {"bar": "met", "least_change_taken_as_resolved": "12%"}, "Young's modulus": {"bar": "missed, with an error in a change of 21% (23% among films), against a bar of 11% and 64% for predicting no change", "least_change_taken_as_resolved": "26%"}, "refractive index": {"bar": "missed, with an error in a change of 4.1% among films, against a bar of 3.5% and 19% for predicting no change", "least_change_taken_as_resolved": "7%"}, "dielectric constant κ": {"bar": "missed, with an error in a change of 37% (45% among films), against a bar of 15% and 90% for predicting no change", "least_change_taken_as_resolved": "57%"}, "Tauc gap": {"bar": "missed, with an error in a change of 23%, against a bar of 9% and 39% for predicting no change", "least_change_taken_as_resolved": "26%"}, "mean bond length": {"bar": "missed, with an error in a change of 2.7% among films, against a bar of 2% and 22% for predicting no change", "least_change_taken_as_resolved": "4%"}, "mean coordination number": {"bar": "missed, with an error in a change of 13% (15% among films), against a bar of 10% and 69% for predicting no change", "least_change_taken_as_resolved": "17%"}}}, "atoms_in_the_cell": {"Al": 13, "Hf": 21, "O": 66, "Y": 3}, "density_g_per_cm3": 7.058, "youngs_modulus_gpa": 139.111, "mean_coordination": 5.649, "mean_bond_length_angstrom": 2.037, "formation_energy_ev_per_atom": -3.574, "static_dielectric_constant": 12.722, "refractive_index": 1.928, "tauc_gap_ev": 5.897, "bulk_modulus_gpa": 115.684, "shear_modulus_gpa": 53.521, "electronic_dielectric_constant": 3.625, "hse06_gap_between_levels_at_gamma_ev": 5.675, "failures": [], "structure_from_the_learned_potential": {"cubic_cell_side_angstrom": 10.883, "positions_angstrom": {"Al": [[1.036, 10.621, 4.565], [7.442, 1.96, 1.984], [8.36, 3.15, 10.376], [3.893, 9.727, 1.102], [0.676, 10.882, 1.321], [3.264, 6.063, 5.53], [3.614, 6.955, 8.614], [9.973, 9.547, 6.18], [5.219, 2.119, 6.837], [8.0, 6.368, 3.684], [1.204, 2.247, 2.665], [7.454, 3.224, 5.721], [10.138, 1.595, 6.726]], "Hf": [[1.918, 7.422, 0.784], [0.902, 4.646, 7.751], [0.335, 2.271, 9.885], [5.952, 4.664, 8.045], [10.13, 3.884, 4.442], [1.948, 9.835, 9.535], [5.861, 7.698, 6.446], [6.721, 5.449, 0.602], [3.481, 4.216, 10.653], [8.69, 5.875, 6.702], [0.25, 7.709, 8.134], [9.218, 10.526, 9.619], [8.153, 9.874, 3.562], [2.915, 3.181, 4.965], [0.136, 7.409, 4.106], [5.173, 1.021, 9.752], [4.432, 9.322, 3.9], [6.348, 8.754, 9.592], [7.216, 10.842, 7.107], [10.025, 4.8, 1.215], [4.673, 2.012, 1.971]], "O": [[8.287, 8.789, 10.251], [3.844, 2.219, 0.059], [0.995, 1.734, 0.872], [7.079, 8.901, 7.619], [10.83, 3.488, 2.525], [6.06, 7.102, 10.716], [1.81, 6.824, 4.846], [0.351, 6.174, 0.637], [2.869, 5.672, 1.058], [7.921, 4.079, 7.271], [8.788, 8.013, 3.009], [8.407, 0.685, 2.642], [2.128, 9.951, 0.746], [4.732, 8.334, 8.203], [10.075, 10.207, 0.722], [1.83, 9.063, 7.687], [0.428, 0.29, 9.454], [0.472, 8.282, 10.089], [6.306, 9.465, 3.276], [5.32, 0.484, 7.7], [0.737, 8.097, 2.307], [9.203, 2.427, 5.452], [7.521, 7.013, 5.309], [6.639, 6.025, 2.619], [8.384, 10.078, 5.539], [6.174, 2.403, 3.136], [2.935, 2.634, 2.897], [8.934, 0.794, 7.718], [5.267, 9.602, 5.751], [3.044, 7.991, 10.081], [5.182, 2.774, 8.569], [1.016, 2.707, 4.604], [10.16, 7.647, 6.156], [3.27, 0.299, 9.055], [8.136, 4.618, 4.719], [0.167, 2.686, 7.798], [7.085, 4.232, 9.83], [3.738, 4.87, 4.273], [5.635, 3.793, 6.219], [8.591, 6.094, 0.797], [3.731, 8.232, 2.078], [1.902, 6.409, 8.199], [6.289, 1.568, 0.622], [10.133, 5.953, 8.256], [4.367, 5.397, 9.338], [4.379, 6.249, 6.947], [5.042, 4.319, 1.196], [1.756, 3.799, 9.564], [9.187, 1.629, 10.188], [3.686, 1.708, 6.036], [2.381, 4.515, 6.392], [6.729, 1.613, 5.979], [4.508, 7.382, 4.647], [9.853, 5.775, 3.371], [0.214, 0.247, 6.077], [7.098, 10.866, 9.311], [10.007, 3.912, 10.304], [8.184, 3.451, 1.277], [6.978, 6.4, 7.766], [2.694, 10.088, 4.792], [5.044, 9.961, 10.692], [10.567, 4.934, 6.032], [0.866, 0.52, 3.013], [4.204, 0.038, 2.367], [9.906, 9.347, 7.989], [10.673, 9.381, 4.455]], "Y": [[4.46, 6.083, 2.685], [9.684, 8.013, 0.865], [3.516, 10.394, 6.885]]}}, "structure_relaxed_by_dft": {"cubic_cell_side_angstrom": 10.845, "positions_angstrom": {"Al": [[1.035, 10.586, 4.553], [7.454, 1.96, 1.978], [8.33, 3.144, 10.32], [3.879, 9.716, 1.117], [0.669, 0.004, 1.319], [3.251, 6.038, 5.516], [3.597, 6.931, 8.593], [9.928, 9.513, 6.163], [5.182, 2.102, 6.815], [7.975, 6.323, 3.672], [1.216, 2.241, 2.656], [7.396, 3.202, 5.651], [10.089, 1.589, 6.698]], "Hf": [[1.915, 7.404, 0.787], [0.888, 4.629, 7.731], [0.331, 2.255, 9.841], [5.902, 4.648, 7.991], [10.098, 3.858, 4.418], [1.947, 9.802, 9.503], [5.845, 7.672, 6.411], [6.692, 5.419, 0.597], [3.465, 4.191, 10.614], [8.651, 5.839, 6.69], [0.243, 7.683, 8.11], [9.179, 10.484, 9.593], [8.187, 9.843, 3.541], [2.918, 3.169, 4.955], [0.12, 7.386, 4.09], [5.151, 1.017, 9.721], [4.452, 9.317, 3.882], [6.318, 8.715, 9.563], [7.175, 10.796, 7.077], [9.986, 4.781, 1.206], [4.691, 2.052, 1.972]], "O": [[8.245, 8.746, 10.22], [3.838, 2.194, 0.069], [1.008, 1.731, 0.862], [7.053, 8.856, 7.602], [10.801, 3.468, 2.503], [5.998, 7.079, 10.704], [1.799, 6.805, 4.841], [0.354, 6.155, 0.642], [2.866, 5.647, 1.051], [7.86, 4.049, 7.213], [8.777, 7.955, 3.014], [8.438, 0.709, 2.643], [2.119, 9.915, 0.748], [4.694, 8.316, 8.152], [10.026, 10.172, 0.735], [1.808, 9.026, 7.656], [0.415, 0.273, 9.428], [0.465, 8.259, 10.057], [6.337, 9.429, 3.251], [5.288, 0.482, 7.688], [0.74, 8.082, 2.307], [9.154, 2.411, 5.421], [7.505, 6.986, 5.295], [6.618, 5.986, 2.609], [8.34, 10.037, 5.519], [6.205, 2.416, 3.149], [2.941, 2.645, 2.887], [8.894, 0.794, 7.693], [5.291, 9.596, 5.727], [3.034, 7.959, 10.04], [5.144, 2.775, 8.534], [1.017, 2.693, 4.594], [10.13, 7.627, 6.131], [3.241, 0.323, 9.019], [8.101, 4.599, 4.673], [0.166, 2.669, 7.765], [7.052, 4.221, 9.779], [3.723, 4.862, 4.252], [5.576, 3.77, 6.164], [8.551, 6.077, 0.781], [3.725, 8.219, 2.084], [1.894, 6.388, 8.168], [6.294, 1.574, 0.625], [10.089, 5.926, 8.234], [4.348, 5.384, 9.313], [4.375, 6.21, 6.927], [5.025, 4.268, 1.204], [1.751, 3.784, 9.535], [9.15, 1.624, 10.155], [3.658, 1.675, 6.014], [2.374, 4.497, 6.378], [6.687, 1.597, 5.958], [4.502, 7.371, 4.644], [9.828, 5.738, 3.35], [0.21, 0.237, 6.068], [7.062, 10.817, 9.283], [9.979, 3.904, 10.247], [8.158, 3.461, 1.259], [6.948, 6.38, 7.755], [2.688, 10.036, 4.774], [5.007, 9.931, 10.654], [10.529, 4.91, 6.014], [0.882, 0.519, 3.003], [4.215, 0.061, 2.375], [9.849, 9.309, 7.965], [10.604, 9.367, 4.419]], "Y": [[4.447, 6.074, 2.678], [9.645, 7.978, 0.861], [3.505, 10.338, 6.861]]}}, "run_times": ["melt and quench on the learned potential PET-MAD-S 1.6 (with VASP's single points, to correct its pressure), 6 runs (98 to 103 atoms): 3,078 to 6,313 s each on 4 vCPUs (AMD EPYC, Intel Xeon).", "r²SCAN+rVV10 relaxation in VASP, 6 runs (98 to 103 atoms): 428 to 1,404 s each on 16 vCPUs (AMD EPYC).", "r²SCAN response to a field in VASP, 4 runs (98 to 103 atoms): 696 to 3,084 s each on 16 vCPUs (AMD EPYC, Intel Xeon).", "r²SCAN+rVV10 force constants in VASP, 4 runs (98 to 103 atoms): 432 to 809 s each on 16 vCPUs (AMD EPYC, Intel Xeon).", "r²SCAN+rVV10 elastic constants in VASP, 6 runs (98 to 103 atoms): 824 to 1,510 s each on 16 vCPUs (AMD EPYC, Intel Xeon).", "HSE06 levels in VASP, 4 runs (98 to 103 atoms): 204 to 267 s each on 16 vCPUs (AMD EPYC, Intel Xeon).", "r²SCAN optical spectrum in VASP, 4 runs (98 to 103 atoms): 563 to 837 s each on 16 vCPUs (AMD EPYC, Intel Xeon)."]}